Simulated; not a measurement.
{"material": "amorphous SiO₂/largely crystalline HfO₂ with an oxide layer of 75% Sn and 25% Sr", "family": "dipole layers between amorphous silica and largely crystalline hafnia", "design": {"dopant": "Sr", "codopant": "Sn", "share": 75}, "added_cations_1e14_per_cm2": {"Sn": 5.44, "Sr": 1.81}, "method": "Learned potentials made this structure. NEP89 quenched the two films, and PET-MAD relaxed them, and then, with every mass set to 25 u, melted the middle of the stack at 5000 K, held it at 3200 K for 4.5 ps, cooled it to 1400 K in 9 ps and then to 100 K, and relaxed it. r²SCAN at 500 eV (PAW, Γ point, dipole correction) then relaxed it for up to 12 steps, towards 0.12 eV/Å. Atoms tagged 0 stayed where the potentials put them, and those tagged 2 moved as one body. The undoped stacks' and crystalline oxides' values were calculated beforehand in the DFT code, with the same PAW files. A threshold shift is the vacuum step of a blank, which is the same stack with a layer of HfO₂, less this stack's.", "check_against_measurements": "This method missed its check: for six elements, differences between mean shifts were 0.32 V off, where 0.25 was allowed and predicting no change gives 0.44. That supports a large change's direction, and not its size. The other quantities are unchecked. No measured shift was compared for Sn. Measured with Sr alone, in other stacks: the most negative of five caps of unknown dose (Kirsch et al., Applied Physics Letters, 2008), whose shifts were 0.25 to 0.6 V in size (Sivasubramani et al., VLSI Symposium 2007).", "limits": "There is no silicon channel, gate metal or fixed charge, and the layer was put at the interface by hand. The potentials have no explicit long-range electrostatics. PET-MAD's energies favour large dipoles more than r²SCAN's do, so it probably exaggerates differences between layers. The slab's free faces can set its gap. The melt's height is fixed by an assumed volume for each oxide, which the added thickness mostly repeats.", "note": "This is one small glass. Its step scatters from glass to glass by 0.6 to 1.2 V, depending on the layer, so only the mean of many is a prediction. A state's shares are as the DFT code divides it among the atoms, and another division would give other shares.", "zero_of_the_shifts": "The blank only adds HfO₂ to HfO₂, which should shift nothing, yet its vacuum step lies 0.26 ± 0.05 V from that of the stack with no layer, for an unknown cause. So the zero of these shifts is unsure by about that much, and those from the blank were mostly more negative than the measured ones.", "threshold_shift_of_all_cells_V": {"mean": -0.288, "standard_error": 0.073, "cells": 123, "mean_from_the_stack_with_no_layer": -0.022}, "r2SCAN": {"vacuum_step_hafnia_less_silica_eV": -1.188, "slab_gap_eV": 2.798, "highest_filled_state_shares": {"O": 0.95, "Si": 0.0, "Hf": 0.04, "Sn": 0.0, "Sr": 0.01}, "lowest_empty_state_shares": {"O": 0.57, "Si": 0.02, "Hf": 0.04, "Sn": 0.35, "Sr": 0.01}, "threshold_shift_V": -0.383, "largest_force_left_eV_per_angstrom": 0.398, "dopants": {"Sn": {"effective_coordination_number": 5.34, "oxygen_bond_angstrom": 2.05, "share_of_its_oxygens_on_Si": 0.19, "share_of_its_oxygens_on_Hf": 0.69}, "Sr": {"effective_coordination_number": 6.55, "oxygen_bond_angstrom": 2.561, "share_of_its_oxygens_on_Si": 0.23, "share_of_its_oxygens_on_Hf": 0.54}}, "Si_O_Si_bridges": 44, "oxygens_on_one_Si": 8, "O_O_bonds": 0}, "structure_from_the_learned_potentials": {"cell_angstrom": [10.5, 10.5, 29.0], "elements": "O Si Si O O Si Si O O Si O O O O O O Si Si O O O O O Si O O O O O Si O O Si Si Si O O O O O Si O Si O O Si O Si O O O O O O Si Si Si O Si O Si O O O O O Si Si Si O O O O O O O Hf O O Hf Hf O Hf O Hf O O Hf O O O Hf O O Hf O Hf O O Hf O O O O Hf O O O Hf Hf O O O Hf O Hf O Hf O O O Hf O Hf O Hf O O O Hf O O Hf O O Hf O Hf O O O Hf O O O O O Sn O Sn O O Sn Sr Sn O O O O O Sn Sn Sr O O O", "tags": "0111011010010010000011001111000001011000110100110100011000110100110110001221211212112121121222211112112222122112222121112112211212111221221121221111111111111111111111", "positions_angstrom": [[3.617, 1.126, 7.274], [10.025, 2.192, 12.404], [7.996, 0.348, 11.864], [8.12, 0.729, 10.26], [2.63, 7.328, 5.448], [7.558, 3.782, 11.02], [1.502, 1.138, 10.641], [6.095, 4.151, 5.685], [7.398, 9.351, 12.046], [1.507, 3.139, 6.07], [9.418, 0.23, 5.902], [1.699, 8.226, 9.744], [2.141, 4.634, 5.831], [0.182, 6.115, 5.893], [6.431, 3.061, 10.04], [10.441, 2.784, 5.738], [6.279, 2.517, 5.875], [1.749, 6.162, 6.224], [7.219, 9.412, 6.753], [8.988, 1.961, 7.824], [1.921, 10.248, 11.392], [9.51, 0.615, 12.474], [2.459, 2.173, 5.174], [8.832, 9.543, 6.854], [6.789, 4.285, 12.35], [4.0, 8.746, 10.702], [8.535, 7.524, 10.693], [2.014, 7.62, 12.215], [9.32, 8.074, 6.458], [2.61, 7.685, 8.543], [4.846, 8.746, 6.214], [6.202, 2.205, 7.474], [6.778, 5.261, 6.675], [7.348, 7.742, 11.765], [9.443, 6.507, 6.829], [5.222, 0.988, 14.548], [6.7, 3.061, 14.994], [1.699, 2.822, 7.665], [9.465, 6.393, 8.461], [7.808, 2.2, 5.423], [0.742, 6.549, 12.414], [5.963, 7.183, 11.054], [3.26, 8.761, 5.991], [0.149, 6.061, 10.954], [5.09, 1.649, 5.158], [9.194, 1.832, 6.2], [0.218, 1.06, 9.673], [2.407, 8.735, 11.1], [9.324, 9.931, 8.353], [8.258, 5.001, 10.239], [3.969, 6.852, 8.857], [2.619, 8.9, 7.469], [6.53, 4.688, 8.175], [8.915, 2.966, 11.504], [6.804, 1.428, 14.433], [3.077, 2.262, 8.301], [6.088, 8.315, 7.121], [6.265, 6.781, 6.63], [9.282, 6.23, 10.064], [1.035, 2.189, 11.785], [3.602, 1.123, 5.643], [2.772, 1.654, 9.771], [8.343, 5.433, 6.33], [1.749, 6.509, 7.831], [10.154, 7.426, 13.224], [10.173, 2.698, 13.923], [5.746, 3.326, 8.552], [9.241, 0.869, 9.062], [4.998, 7.734, 9.878], [5.972, 8.356, 8.753], [3.092, 10.142, 5.141], [4.138, 3.494, 8.401], [1.127, 3.036, 16.165], [0.262, 7.948, 21.836], [0.31, 9.7, 23.791], [9.175, 4.397, 18.192], [1.676, 9.698, 22.316], [7.46, 6.67, 15.88], [1.602, 0.913, 18.216], [6.925, 2.691, 22.334], [10.378, 7.991, 19.701], [5.514, 0.946, 21.846], [5.362, 3.647, 16.53], [4.341, 0.23, 17.926], [9.517, 4.442, 23.426], [1.399, 7.992, 18.162], [8.369, 9.696, 23.856], [0.098, 4.436, 19.758], [6.655, 4.237, 18.052], [8.036, 4.441, 22.047], [7.855, 0.638, 15.327], [6.925, 6.192, 22.334], [3.112, 9.696, 23.85], [8.371, 6.195, 23.856], [1.676, 2.697, 22.313], [6.577, 9.71, 20.018], [5.148, 7.092, 16.5], [4.339, 5.039, 17.777], [9.158, 7.67, 18.072], [6.928, 9.693, 22.33], [1.394, 9.674, 20.187], [4.068, 9.732, 20.124], [5.555, 2.691, 23.806], [5.51, 4.441, 21.848], [1.675, 6.198, 22.316], [2.791, 7.948, 22.032], [9.44, 9.757, 19.701], [8.04, 7.943, 22.042], [9.515, 7.944, 23.426], [5.272, 4.46, 19.718], [4.118, 6.158, 20.041], [5.511, 7.937, 21.847], [8.37, 2.691, 23.859], [9.517, 0.945, 23.425], [5.556, 6.19, 23.807], [5.331, 8.021, 19.791], [0.26, 4.447, 21.834], [5.371, 0.936, 19.636], [9.398, 1.324, 17.936], [5.212, 8.846, 15.733], [0.312, 2.697, 23.791], [2.706, 9.671, 18.645], [6.697, 6.092, 20.147], [4.258, 4.445, 23.428], [5.554, 9.694, 23.797], [2.748, 6.254, 18.548], [1.405, 6.268, 20.149], [2.794, 0.946, 22.03], [6.566, 2.733, 20.223], [4.258, 7.944, 23.428], [4.112, 2.754, 19.255], [1.631, 4.568, 18.298], [0.029, 0.97, 19.688], [2.789, 4.45, 22.032], [0.311, 6.195, 23.792], [7.05, 5.081, 14.104], [0.264, 0.951, 21.834], [4.26, 0.944, 23.426], [9.37, 2.694, 20.144], [1.383, 2.723, 20.096], [8.042, 0.944, 22.039], [8.038, 6.127, 18.501], [3.113, 2.697, 23.843], [3.113, 6.198, 23.847], [10.173, 8.824, 15.64], [0.306, 6.226, 15.854], [8.992, 5.024, 14.495], [9.159, 7.143, 14.912], [6.563, 1.454, 18.001], [1.431, 7.93, 16.081], [7.068, 1.329, 12.803], [3.029, 6.761, 16.291], [8.045, 2.692, 18.62], [7.886, 9.749, 17.604], [0.42, 4.373, 14.868], [6.395, 7.483, 18.088], [7.426, 6.947, 13.196], [1.248, 5.263, 13.279], [5.363, 5.284, 15.331], [9.374, 6.162, 20.054], [2.402, 2.752, 17.935], [4.268, 0.094, 15.959], [10.315, 0.913, 15.641], [3.971, 7.991, 18.227], [3.818, 2.389, 16.472], [2.421, 9.77, 16.193]]}, "structure_after_r2SCAN": {"cell_angstrom": [10.5, 10.5, 29.0], "elements": "O Si Si O O Si Si O O Si O O O O O O Si Si O O O O O Si O O O O O Si O O Si Si Si O O O O O Si O Si O O Si O Si O O O O O O Si Si Si O Si O Si O O O O O Si Si Si O O O O O O O Hf O O Hf Hf O Hf O Hf O O Hf O O O Hf O O Hf O Hf O O Hf O O O O Hf O O O Hf Hf O O O Hf O Hf O Hf O O O Hf O Hf O Hf O O O Hf O O Hf O O Hf O Hf O O O Hf O O O O O Sn O Sn O O Sn Sr Sn O O O O O Sn Sn Sr O O O", "tags": "0111011010010010000011001111000001011000110100110100011000110100110110001221211212112121121222211112112222122112222121112112211212111221221121221111111111111111111111", "positions_angstrom": [[3.617, 1.126, 7.274], [9.9, 2.252, 12.267], [7.814, 0.458, 11.728], [8.029, 0.771, 10.139], [2.63, 7.328, 5.448], [7.501, 3.871, 10.929], [1.473, 1.139, 10.636], [6.095, 4.151, 5.685], [7.208, 9.469, 11.912], [1.507, 3.139, 6.07], [9.418, 0.23, 5.902], [1.696, 8.241, 9.735], [2.141, 4.634, 5.831], [0.182, 6.115, 5.893], [6.412, 3.058, 10.009], [10.441, 2.784, 5.738], [6.279, 2.517, 5.875], [1.749, 6.162, 6.224], [7.219, 9.412, 6.753], [8.988, 1.961, 7.824], [1.906, 10.255, 11.407], [9.304, 0.704, 12.401], [2.459, 2.173, 5.174], [8.832, 9.543, 6.854], [6.645, 4.397, 12.18], [4.005, 8.801, 10.652], [8.514, 7.665, 10.649], [2.112, 7.6, 12.17], [9.32, 8.074, 6.458], [2.61, 7.685, 8.543], [4.846, 8.746, 6.214], [6.202, 2.205, 7.474], [6.778, 5.261, 6.675], [7.275, 7.869, 11.663], [9.443, 6.507, 6.829], [4.803, 1.199, 14.206], [6.385, 3.141, 14.712], [1.699, 2.822, 7.665], [9.465, 6.393, 8.461], [7.808, 2.2, 5.423], [0.804, 6.595, 12.41], [5.929, 7.181, 11.019], [3.26, 8.761, 5.991], [0.083, 6.189, 10.995], [5.09, 1.649, 5.158], [9.194, 1.832, 6.2], [0.189, 1.028, 9.679], [2.424, 8.759, 11.074], [9.324, 9.931, 8.353], [8.191, 5.143, 10.236], [3.969, 6.852, 8.857], [2.619, 8.9, 7.469], [6.53, 4.688, 8.175], [8.854, 3.019, 11.302], [6.415, 1.537, 14.124], [3.077, 2.262, 8.301], [6.088, 8.315, 7.121], [6.265, 6.781, 6.63], [9.246, 6.335, 10.06], [0.953, 2.181, 11.763], [3.602, 1.123, 5.643], [2.746, 1.651, 9.768], [8.343, 5.433, 6.33], [1.749, 6.509, 7.831], [10.41, 7.558, 13.396], [9.922, 2.83, 13.742], [5.746, 3.326, 8.552], [9.223, 0.872, 9.036], [4.978, 7.75, 9.852], [5.972, 8.356, 8.753], [3.092, 10.142, 5.141], [4.138, 3.494, 8.401], [0.493, 3.119, 16.019], [-0.31, 8.175, 21.285], [-0.261, 9.926, 23.24], [8.632, 4.584, 17.612], [1.105, 9.924, 21.765], [7.129, 6.49, 15.695], [0.996, 1.037, 17.677], [6.354, 2.917, 21.784], [9.828, 8.187, 19.154], [4.942, 1.172, 21.295], [4.839, 3.622, 16.195], [3.834, 0.368, 17.324], [8.945, 4.668, 22.876], [0.849, 8.226, 17.592], [7.797, 9.922, 23.305], [-0.486, 4.666, 19.203], [6.102, 4.531, 17.642], [7.465, 4.667, 21.497], [7.393, 0.641, 14.978], [6.354, 6.418, 21.783], [2.54, 9.922, 23.3], [7.799, 6.422, 23.305], [1.104, 2.923, 21.762], [6.002, 9.978, 19.406], [4.546, 7.081, 16.012], [3.81, 5.289, 17.292], [8.568, 7.921, 17.577], [6.357, 9.919, 21.779], [0.836, 9.865, 19.648], [3.487, 10.006, 19.574], [4.984, 2.918, 23.256], [4.938, 4.667, 21.297], [1.103, 6.424, 21.765], [2.22, 8.175, 21.481], [8.869, 9.951, 19.239], [7.468, 8.169, 21.492], [8.944, 8.17, 22.875], [4.703, 4.761, 19.21], [3.53, 6.422, 19.534], [4.939, 8.163, 21.296], [7.798, 2.917, 23.309], [8.946, 1.171, 22.874], [4.984, 6.416, 23.256], [4.76, 8.252, 19.234], [-0.312, 4.673, 21.284], [4.78, 1.169, 19.08], [8.718, 1.473, 17.491], [4.692, 8.817, 15.11], [-0.259, 2.924, 23.241], [2.13, 9.858, 18.094], [6.117, 6.358, 19.616], [3.687, 4.672, 22.877], [4.983, 9.92, 23.246], [2.152, 6.483, 18.027], [0.829, 6.537, 19.616], [2.222, 1.172, 21.479], [6.037, 2.879, 19.678], [3.687, 8.171, 22.877], [3.587, 2.972, 18.756], [1.131, 4.778, 17.87], [-0.568, 1.138, 19.175], [2.218, 4.676, 21.481], [-0.26, 6.422, 23.242], [6.752, 5.081, 13.978], [-0.307, 1.177, 21.283], [3.688, 1.17, 22.876], [8.834, 2.932, 19.608], [0.847, 2.882, 19.534], [7.47, 1.17, 21.489], [7.46, 6.338, 17.906], [2.541, 2.923, 23.292], [2.541, 6.425, 23.297], [9.577, 8.973, 15.334], [-0.158, 6.317, 15.757], [8.742, 5.135, 14.122], [8.762, 7.214, 14.701], [5.849, 1.951, 17.286], [0.909, 8.082, 15.445], [6.801, 1.475, 12.519], [2.494, 6.922, 15.742], [7.474, 2.94, 18.107], [7.307, 9.919, 17.151], [0.07, 4.517, 14.726], [5.805, 7.699, 17.541], [7.378, 7.131, 13.113], [1.186, 5.259, 13.238], [4.932, 5.326, 14.924], [8.818, 6.344, 19.478], [1.834, 2.913, 17.562], [3.791, 0.047, 15.38], [9.888, 0.972, 15.331], [3.4, 8.197, 17.692], [3.172, 2.662, 16.042], [1.892, 9.921, 15.546]]}, "run_times": ["melt and quench of 2 cells with the learned potential PET-MAD, 64 runs (166 atoms): 2,169 to 5,450 s each on 4 vCPUs (AMD EPYC, Intel Xeon).", "r²SCAN relaxation, 127 runs (166 atoms): 110 to 1,096 s each on 16 vCPUs (AMD EPYC, Intel Xeon).", "HSE06 single point, 4 runs (166 atoms): 696 to 1,161 s each on 16 vCPUs (Intel Xeon)."]}